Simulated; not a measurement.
{"formula": "Ti6RhBi2", "space_group": "P-62m", "property": "a calculation that gave no result", "of": {"calculation": "magnetocrystalline anisotropy", "settings": {"functional": "r2SCAN", "self-consistent": false}}, "method": {"name": "magnetocrystalline anisotropy, for the crystal as relaxed in r²SCAN", "program": "dft"}, "caution": "The crystal's structure or ground state is in some doubt; see the notes after the results.", "structure": {"cell": {"a": 7.482, "c": 3.506}, "sites": [["Ti", "3f", 0.3869, 0, 0], ["Ti", "3g", 0.7577, 0, 0.5], ["Rh", "1a", 0, 0, 0], ["Bi", "2d", "1/3", "2/3", 0.5]], "relaxed_in": "r²SCAN", "starting_structure": "a calculated one from the Open Quantum Materials Database"}, "ground_state": {"method": "r²SCAN", "program": "dft", "energy_above_hull_meV_per_atom": 83, "magnetic_order": "antiferromagnetic"}, "notes_on_the_results": {"notes": ["The anisotropy is not settled, since the spins' response to spin–orbit coupling comes out unstable. An unstable response may be the method's fault, or the calculated collinear order may be no minimum.", "The remaining notes are on the crystal's structure and ground state.", "Only some starts reach its moments, and DFT often gives such a metal moments that the real one lacks, so this one's may not be real.", "In its magnetic order, a distortion shifts atoms by up to 0.02 Å, which is averaged out in the structure that is given."]}, "run_times": {"this_calculation": ["r²SCAN single point with force-theorem magnetic anisotropy, stopped by an error, 3 runs (18 atoms, 135 k-points, spin-polarised): 3.4 to 4.8 min each on 16 vCPUs, summing to 12 min."]}}